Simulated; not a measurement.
{"formula": "DyRu3B2", "space_group": "P6/mmm", "property": "optical response and colour of a metal", "method": {"name": "r²SCAN", "program": "our DFT code", "known_error": "In our tests on 21 metals, its reflectance near 633 nm missed the measured one by 4 percentage points in the median, but by 19 to 28 in copper, TiN and AuAl₂, and in an earlier test by 38 in VN."}, "notes": ["The spectrum is that of independent particles, without local fields or spin–orbit coupling. The free electrons' damping isn't calculated, but taken as 0.1 eV. The transitions between bands are smeared by 0.1 eV, and their lifetimes, which would smooth peaks and dips, are left out.", "A reflectance is a flat surface's at normal incidence, and the colour is that of its mirror reflection in daylight. They and ε are means over polarisations. The film is free-standing and has that mean ε, and the sunlight is AM1.5G. The sphere is far smaller than the wavelength, and a value for a range is a mean over photon energy. The dip is the lowest clear local minimum from 390 to 750 nm, and its place is only rough.", "The lowest plasmon is taken as the first energy at which ε₁ rises through zero with an ε₂ under 2, or under 5 if that zero is sharp. The strongest peak of energy loss can lie far higher. Over 8 eV ε₁ often grazes zero, so the plasmon can be many eV wide, and another zero could have counted. Its energy hasn't been tested against measurement."], "structure": {"cell": {"a": 5.469, "c": 3.016}, "sites": [["Dy", "1a", 0, 0, 0], ["Ru", "3g", 0.5, 0, 0.5], ["B", "2c", "1/3", "2/3", 0]], "relaxed_in": "r²SCAN", "starting_structure": "a measured one from the Crystallography Open Database"}, "values": {"unscreened_plasma_energy_of_free_electrons_eV": 4.55, "least_unscreened_plasma_energy_over_polarisations_eV": 3.96, "polarisation_of_plasmon_and_onset": "along c", "lowest_plasmon_eV": 16.98, "interband_onset_eV": null, "reflectance_percent": {"450 nm": 44, "550 nm": 44, "633 nm": 60, "650 nm": 63}, "permittivity_at_633_nm": {"ε1": -4.3, "ε2": 15}, "dip_in_reflectance": {"wavelength_nm": 510, "reflectance_percent": 42}, "interband_ε2": {"0.5 eV": 58, "0.75 eV": 46, "1 eV": 53, "1.25 eV": 47, "1.5 eV": 20, "2 eV": 14, "3 eV": 15, "5 eV": 7.8}, "plasmonic_quality_−ε1/ε2_at_633_nm": 0.28, "colour_CIELAB": {"L*": 74, "a*": 10, "b*": 3, "C*": 10}, "sunlight_absorbed_by_an_opaque_piece_percent": 38, "daylight_through_a_10_nm_film_percent": 33, "width_of_hyperbolic_range_eV": 0.0, "absorption_of_a_small_sphere_in_water_um2_per_um3": {"400 to 700 nm": 17, "700 to 1350 nm": 4.5}, "mean_interband_ε2_from_800_to_2500_nm": 44}, "ground_state": {"method": "r²SCAN", "program": "our DFT code", "energy_above_hull_meV_per_atom": 0, "magnetic_order_without_4f_moments": "none"}, "notes_on_the_results": {"notes": ["Our DFT code found the electrons' ground state again for the spectrum, with its own PAW datasets, at the structure that an earlier build had relaxed. The spectrum's ε₁ includes, at each photon energy, the part from the empty bands above those that are summed, and from the atoms' cores where their datasets allow that.", "The free electrons' plasma energy is 4.55 eV (4.0 across c and 5.5 along c). The plasmon is given for light polarised along c, where the crystal conducts best. That polarisation's ε₁ first rises through zero at 1.51 eV, but with an ε₂ of 8.0 that is too damped to count as a plasmon. The lowest zero that is sharp, or has little loss, is the plasmon at 16.98 eV.", "Up to 8 eV, the mean ε₂ of the transitions between bands has a local peak of 15 at 3.0 eV. For light polarised along c, the ε₂ of the transitions between bands is already over 1 at 0.3 eV, the lowest energy that is looked at, so no onset is given. A clear window, in which it stays under 1 just above the plasmon, is looked for only where the plasmon lies under 5 eV.", "At 633 nm, by axis, ε is −6.7 + 8.7i across c and 0.67 + 28i along c. Depending on the polarisation, it reflects 61% across c and 59% along c, a contrast of 2 points.", "Between 0.5 and 5 eV, a small sphere of it in water absorbs with its most prominent peak at 2.09 eV, where its cross-section for each volume is 21 μm² per μm³ and ε is −2.6 + 8.3i for the polarisation that absorbs most. By 5 eV that cross-section has risen further, to 63. The sphere's plasmon needs ε₁ near −3.5 and a small ε₂.", "From 6.45 eV to 8 eV, the highest that is looked at, ε₁ is negative for one polarisation and positive for another, and that is the widest of several such stretches. But to count as hyperbolic it has to be larger in size than ε₂ in both, and no such range is 0.05 eV wide. Within that stretch it comes nearest at 7.88 eV, where ε is 1.4 + 6.5i across c and −3.1 + 8.4i along c.", "The 4f electrons of Dy are held in the core, so their absorption is missing.", "The remaining notes are on the crystal's structure and ground state.", "Dy is calculated as trivalent, with its 4f electrons held in the core, so their moment and levels are left out. For the structure and ground state, its PAW file is pslibrary's, regenerated with an added f projector that was set by agreement with VASP."]}, "run_times": {"this_property": ["Our DFT code, r²SCAN single point with independent-particle optics (6 atoms, 896 k-points, 47 empty bands, k·p interpolation between the k-points): 20 s on 16 vCPUs (Intel Xeon)."]}}